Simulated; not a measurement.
{"title": "Dissociative adsorption, on bare TiN(100): BCl₃ dissociates at its bond to Cl", "sort": "dissociative adsorption", "process": "Steps of this sort occur in chemical vapour and atomic layer deposition. These molecules and this surface are one of many combinations that were calculated for comparison, and need not be a working process.", "equation": "BCl₃ → BCl₂* + Cl*", "notation": "A star marks what is bound to the surface.", "surface": "bare TiN(100)", "molecules": ["BCl₃, boron trichloride"], "series": [{"series": "on several surfaces: BCl₃ dissociates at its bond to Cl", "what_changes": "the surface", "here": "bare TiN(100)"}, {"series": "on bare TiN(100): MCl₃ dissociates at its bond to Cl", "what_changes": "the central atom M", "here": "B"}, {"series": "on bare TiN(100): BL₃ dissociates at its bond to L", "what_changes": "the ligand L", "here": "Cl"}], "method": {"slab": "The slab was cut from the bulk crystal, with 4 atomic layers. The lowest 2 are held at the bulk's places. The cell has r²SCAN+rVV10's own lattice constants. For this record DFT relaxed all but the 52 held atoms of the slab's 104 (Ti₅₂N₅₂), in a periodic cell of 10.77 by 10.77 Å at 90° (1.16 nm²) that is 22.5 Å high.", "dft": "Plane-wave PAW DFT in our DFT code, with a cutoff of 510 eV (around which the plane waves fade out), a 3×3 mesh of k-points centred on Γ, Gaussian smearing of 0.2 eV and a dipole correction. Each gas is one molecule in a box, at the same cutoff. Structures were converged on r²SCAN+rVV10's own forces, to 0.03 eV/Å unless a doubt says otherwise, by our optimiser, in which a learned potential only chooses the next point. Each energy is then a single point with a search for lower electronic states, magnetic ones included. The values in rev-vdW-DF2 and RPBE are such single points on r²SCAN+rVV10's structures, and not those methods' own minima or saddles. RPBE has no dispersion term, so can put a state that dispersion binds, as it does a large adsorbed molecule, far too high.", "search": "Paths were searched with the potential PET-MAD (PET-MAD-S 1.6, learned from r²SCAN without spin), with D3(BJ) added. From 6 choices of reacting atoms it relaxed 193 poses with the bonds half made, tried to climb from 7 of them to saddles, and drove the bonds from 20 other starts, and found 22 paths, repeats included. The choices were of these sorts: with the molecule's B brought to an N atom bonded to five Ti, and its Cl to a Ti atom bonded to five N; over one Ti atom; with the molecule's B brought to a Ti atom bonded to five N, and its Cl to a Ti atom bonded to five N. A second learned potential made 125 further searches for saddles and relaxed 200 poses of the adsorbed gas. The path that is given began as the second potential's proposal. 6 of the lowest paths were then tried in DFT. The record gives one that runs downhill from the gas if there is one, and otherwise the lowest, preferring those without side reactions. Each saddle has a negative curvature in DFT, and was followed down on both sides. A lower path, or another reaction altogether, may exist. Any barrier between the gas and the path's start wasn't searched for in DFT.", "zero_point_terms": "They are harmonic, from the vibrations of 14 atoms at and around the reacting bonds, with all the others held. Each is for r²SCAN+rVV10's own states, and needn't suit a method whose value is between others.", "warnings": "The optimiser's points go through the program's interface for dynamics, which can warn of a trajectory's energy whenever the search jumps to an unrelated structure. A real change of electronic state at a given structure shows against its single point, and is then listed as a doubt."}, "known_errors": ["This sort of step missed our check against measurements. Against 10 barriers from the gas to the dissociation of H₂, CH₄ and NH₃ on elemental metals, derived from experiments, r²SCAN+rVV10 was off by 0.34 eV on average (55% of their mean size), and too low in 9. Of 24 differences over 0.3 eV between those cases, r²SCAN+rVV10 had the right sign in 24, and was off by 0.26 eV (35%) on average. Most of the references are for a rigid face, where ours relaxes. That of H₂ on Ru is on the way in from the gas, where ours is a later saddle. No precursor was checked.", "In 97 random steps of this kind, searched with one potential, a second search with twice the tries found a path more than 0.1 eV lower, or one with no barrier, in 16, where barriers averaged 0.9 eV. Three slower ones hadn't ended, and neither search can find a mechanism that wasn't among its routes.", "On our structures, mostly of non-metals, VASP's single points repeated 133 of r²SCAN+rVV10's barriers to 0.008 eV on average (1% of their mean size), and 159 reaction energies to 0.012 eV (1%). A finer k-mesh moved such values by under 0.01 eV on average (under 1%), and by 0.17 eV at most.", "Reactions weren't tested so.", "Energies are electronic ones, extrapolated to no smearing, with no zero-point, thermal or entropy terms and no spin–orbit coupling. They hold for this slab and coverage, and the slab's size wasn't varied for this case."], "reacting_bonds": {"site_and_mechanism": "with the molecule's B brought to an N atom bonded to five Ti, and its Cl to a Ti atom bonded to five N", "bonds_to_break": ["B105–Cl107"], "pairs_that_the_search_drew_together": ["B105–N100", "Cl107–Ti90"]}, "outcome": "One saddle was found on the path.", "values": [{"quantity": "barrier", "definition": "The energy of the saddle less that of the path's start.", "eV": {"r²SCAN+rVV10": 0.12, "rev-vdW-DF2": 0.13, "RPBE": 0.15}, "agreement": "The slab's 2 methods with dispersion span 0.01 eV, or 8% of r²SCAN+rVV10's value.", "zero_point_term_to_add_eV": {"r²SCAN+rVV10": 0.0}}, {"quantity": "saddle's energy from the gas", "definition": "The energy of the saddle less that of the reactants apart. It's negative where the saddle lies below the gas's level.", "eV": {"r²SCAN+rVV10": -2.31, "rev-vdW-DF2": -2.0, "RPBE": -0.74}, "agreement": "The slab's 2 methods with dispersion agree on the sign, and span 0.31 eV, or 13% of r²SCAN+rVV10's value. RPBE, without dispersion, has the same sign as r²SCAN+rVV10.", "zero_point_term_to_add_eV": {"r²SCAN+rVV10": 0.02}}, {"quantity": "reverse barrier", "definition": "The energy of the saddle less that of the path's end.", "eV": {"r²SCAN+rVV10": 0.07, "rev-vdW-DF2": -0.01, "RPBE": -0.04}, "agreement": "The slab's 2 methods with dispersion lie on both sides of zero, and span 0.08 eV. RPBE, without dispersion, has the opposite sign to r²SCAN+rVV10.", "zero_point_term_to_add_eV": {"r²SCAN+rVV10": 0.0}}, {"quantity": "largest rise", "definition": "Each method's own largest rise from one state to a later one, between the reactants and the products, among the states that it calculated. In r²SCAN+rVV10 it's from the path's start to the saddle.", "eV": {"r²SCAN+rVV10": 0.12, "rev-vdW-DF2": 0.14, "RPBE": 0.19}, "agreement": "The slab's 2 methods with dispersion span 0.02 eV, or 17% of r²SCAN+rVV10's value.", "zero_point_term_to_add_eV": {"r²SCAN+rVV10": 0.0}}, {"quantity": "adsorption energy", "definition": "The energy of the path's start less that of the reactants apart. It's negative where the gas binds, before it reacts. Only places near the reacting sites were searched.", "eV": {"r²SCAN+rVV10": -2.43, "rev-vdW-DF2": -2.14, "RPBE": -0.89}, "agreement": "The slab's 2 methods with dispersion agree on the sign, and span 0.29 eV, or 12% of r²SCAN+rVV10's value. RPBE, without dispersion, has the same sign as r²SCAN+rVV10.", "zero_point_term_to_add_eV": {"r²SCAN+rVV10": 0.02}}, {"quantity": "reaction energy", "definition": "The energy of the path's end less that of the reactants apart. It's negative where the step releases energy. The product is the minimum in which this path ends, and may not be the lowest.", "eV": {"r²SCAN+rVV10": -2.38, "rev-vdW-DF2": -2.0, "RPBE": -0.7}, "agreement": "The slab's 2 methods with dispersion agree on the sign, and span 0.38 eV, or 16% of r²SCAN+rVV10's value. RPBE, without dispersion, has the same sign as r²SCAN+rVV10.", "zero_point_term_to_add_eV": {"r²SCAN+rVV10": 0.02}}, {"quantity": "reaction energy to the lowest product found", "definition": "The same equation's energy, to the lowest product of a separate search over sites and conformers, which a learned potential proposed and DFT relaxed. No path to that product was calculated. This case's series take this value. Its route or site, before it relaxed: over one Ti atom. In it Ti82 is bonded to N69, N104, N103, N95 and N94; B105 is bonded to N94, Cl108, Cl107 and Ti80; Cl106 is bonded to Ti91.", "eV": {"r²SCAN+rVV10": -2.64, "rev-vdW-DF2": -2.2, "RPBE": -1.03}, "agreement": "The slab's 2 methods with dispersion agree on the sign, and span 0.44 eV, or 17% of r²SCAN+rVV10's value. RPBE, without dispersion, has the same sign as r²SCAN+rVV10."}], "rate_constants": {"about": "log₁₀ of rates in s⁻¹ over one saddle at one site, by harmonic transition-state theory. Each takes its method's energies, and r²SCAN+rVV10's quantum vibrations of the atoms that the zero-point terms cover, with those under 50 cm⁻¹ raised to that. The spread is that of the methods with dispersion. It isn't the whole error, since tunnelling, other paths, anharmonic motion and the other atoms' entropy are left out. None is given where a barrier is too low for the theory, or from a molecule that the method binds by under 3kT. They haven't been checked against measurements, and aren't rates of growth or etching.", "tables": [{"of": "From the path's start over the saddle. The molecule can desorb instead, so this doesn't rank gases by how readily they react.", "rates": [{"celsius": 100, "log10_per_second": {"r²SCAN+rVV10": 11.1, "rev-vdW-DF2": 11.0, "RPBE": 10.8}, "spread_in_decades": 0.1}, {"celsius": 200, "log10_per_second": {"r²SCAN+rVV10": 11.5, "rev-vdW-DF2": 11.4, "RPBE": 11.2}, "spread_in_decades": 0.1}, {"celsius": 300, "log10_per_second": {"r²SCAN+rVV10": 11.8, "rev-vdW-DF2": 11.7, "RPBE": 11.5}, "spread_in_decades": 0.1}, {"celsius": 400, "log10_per_second": {"r²SCAN+rVV10": 11.9, "rev-vdW-DF2": 11.8, "RPBE": 11.7}, "spread_in_decades": 0.1}]}, {"of": "Backwards from the path's end over the saddle.", "rates": [{"celsius": 100, "log10_per_second": {"r²SCAN+rVV10": 11.7, "rev-vdW-DF2": null, "RPBE": null}}, {"celsius": 200, "log10_per_second": {"r²SCAN+rVV10": 11.9, "rev-vdW-DF2": null, "RPBE": null}}, {"celsius": 300, "log10_per_second": {"r²SCAN+rVV10": 12.0, "rev-vdW-DF2": null, "RPBE": null}}, {"celsius": 400, "log10_per_second": {"r²SCAN+rVV10": 12.1, "rev-vdW-DF2": null, "RPBE": null}}]}]}, "notes": ["RPBE's values are less sure, since the program warned of the path's start and the saddle (density in vacuum)."], "states": {"about": "All of these are r²SCAN+rVV10's, unless a key names another method. An atom's number is its place in the cell, and a bonded neighbour is any atom within about 1.3 times the sum of the covalent radii, which at a saddle can be a mere contact. Energies count from the surface before the step, with any arriving gas far away. An imaginary wavenumber is from DFT's curvature along a direction that the optimiser's model gave, so its size is a lower limit. Where a molecule has no bound empty level, its LUMO is a state of its box. A d band's centre is taken from 10 eV below the Fermi level to 5 eV above. The dipole is the whole cell's, and is positive where its positive end is on top.", "in_order": [{"state": "the surface before the step", "is": "a minimum", "bonded_neighbours_Å": {"Ti90": "N77 2.00, N99 2.12, N100 2.12, N98 2.12, N103 2.12", "N100": "Ti87 2.12, Ti88 2.12, Ti91 2.12, Ti90 2.12, Ti65 2.16"}, "bader_charges_e": {"Ti90": 1.84, "N100": -1.78}, "work_function_eV": 2.79, "d_band_centres_from_the_fermi_level_eV": {"Ti90": 0.6}, "dipole_e_Å": -0.14}, {"state": "the arriving gas", "is": "a molecule of BCl₃", "lengths_Å": {"B105–Cl107": 1.74}, "bonded_neighbours_Å": {"B105": "Cl106 1.74, Cl107 1.74, Cl108 1.74", "Cl107": "B105 1.74"}, "bader_charges_e": {"B105": 2.12, "Cl107": -0.71}, "homo_lumo_gap_eV": {"r²SCAN+rVV10": 5.6}}, {"state": "the path's start", "is": "a minimum", "energy_eV": -2.43, "lengths_Å": {"B105–Cl107": 1.98, "B105–N100": 1.47, "Cl107–Ti90": 2.49}, "bonded_neighbours_Å": {"Ti90": "N98 2.01, N77 2.06, N99 2.12, N103 2.15, N100 2.24, Cl107 2.49", "N100": "B105 1.47, Ti90 2.24, Ti87 2.24, Ti91 2.24, Ti88 2.27, Ti65 2.40", "B105": "N100 1.47, Cl108 1.91, Cl106 1.91, Cl107 1.98", "Cl107": "B105 1.98, Ti90 2.49"}, "bader_charges_e": {"Ti90": 1.86, "N100": -2.08, "B105": 2.06, "Cl107": -0.68, "sum over the atoms from the gas": -0.05}, "work_function_eV": 3.65, "dipole_e_Å": -0.72, "other_bonds_since_the_reactants": "Ti87–Cl108 and Ti91–Cl106 formed"}, {"state": "the saddle", "is": "a saddle", "energy_eV": -2.31, "lengths_Å": {"B105–Cl107": 2.53, "B105–N100": 1.41, "Cl107–Ti90": 2.43}, "imaginary_wavenumber_per_cm": 127, "bonded_neighbours_Å": {"Ti90": "N98 2.01, N77 2.12, N99 2.12, N103 2.15, N100 2.26, Cl107 2.43", "N100": "B105 1.41, Ti87 2.26, Ti91 2.26, Ti88 2.26, Ti90 2.26, Ti65 2.30", "B105": "N100 1.41, Cl108 1.84, Cl106 1.84", "Cl107": "Ti90 2.43"}, "bader_charges_e": {"Ti90": 1.89, "N100": -2.15, "B105": 2.07, "Cl107": -0.67, "sum over the atoms from the gas": -0.06}, "work_function_eV": 3.75, "dipole_e_Å": -0.78, "other_bonds_since_the_reactants": "Ti87–Cl108 and Ti91–Cl106 formed"}, {"state": "the path's end", "is": "a minimum", "energy_eV": -2.38, "lengths_Å": {"B105–Cl107": 3.32, "B105–N100": 1.45, "Cl107–Ti90": 2.35}, "bonded_neighbours_Å": {"Ti90": "N98 2.01, N99 2.13, N103 2.14, N77 2.20, N100 2.26, Cl107 2.35", "N100": "B105 1.45, Ti65 2.12, Ti88 2.23, Ti91 2.24, Ti87 2.24, Ti90 2.26", "B105": "N100 1.45, Cl106 1.86, Cl108 1.86, Ti88 2.33", "Cl107": "Ti90 2.35"}, "bader_charges_e": {"Ti90": 1.94, "N100": -2.07, "B105": 1.59, "Cl107": -0.68, "sum over the atoms from the gas": -0.52}, "work_function_eV": 4.08, "dipole_e_Å": -0.99, "other_bonds_since_the_reactants": "Ti87–Cl108, Ti88–B105 and Ti91–Cl106 formed"}]}, "structures": {"about": "Positions in Å of the reacting groups and the atoms that hold them, with the vacuum along +z. The slab is periodic in its plane, so two bonded atoms may be printed a cell apart. The minima and saddles are r²SCAN+rVV10's.", "the path's start": "Ti65 5.39 5.37 10.25; N77 5.80 3.32 10.24; Ti87 3.21 4.97 12.31; Ti88 4.96 7.55 12.25; Ti90 5.81 3.19 12.30; Ti91 7.56 5.82 12.31; N98 6.22 1.22 12.37; N99 3.71 2.88 12.35; N100 5.39 5.36 12.65; N103 7.89 3.72 12.35; B105 5.42 5.19 14.11; Cl106 6.84 6.17 14.92; Cl107 5.79 3.36 14.78; Cl108 3.74 5.56 14.92", "the saddle": "Ti65 5.39 5.37 10.30; N77 5.80 3.31 10.26; Ti87 3.19 4.96 12.29; Ti88 4.95 7.58 12.24; Ti90 5.82 3.17 12.38; Ti91 7.58 5.82 12.29; N98 6.22 1.21 12.33; N99 3.71 2.89 12.35; N100 5.39 5.38 12.60; N103 7.89 3.72 12.35; B105 5.39 5.35 14.01; Cl106 6.85 6.02 14.92; Cl107 5.86 2.99 14.80; Cl108 3.79 5.42 14.92", "the path's end": "Ti65 5.38 5.39 10.35; N77 5.80 3.32 10.28; Ti87 3.19 4.94 12.31; Ti88 4.96 7.57 12.30; Ti90 5.82 3.17 12.48; Ti91 7.58 5.80 12.31; N98 6.22 1.21 12.28; N99 3.71 2.89 12.35; N100 5.38 5.39 12.47; N103 7.89 3.72 12.35; B105 5.29 5.85 13.84; Cl106 6.87 5.96 14.83; Cl107 5.91 2.72 14.79; Cl108 3.80 5.35 14.84"}, "run_times": ["search for the step's paths with the learned potential PET-MAD and D3(BJ) (108 atoms): 1,967 s on 16 vCPUs (AMD EPYC).", "first guesses at the step's saddles with the learned potential PET-MAD and D3(BJ) (108 atoms): 300 s on 16 vCPUs (AMD EPYC).", "searches for saddles and their ends with a learned potential, and not DFT, 3 runs (108 atoms): 4 to 100 s each on one shared H100.", "turning groups about their bonds, with no energies: 2 s on 4 vCPUs (AMD EPYC).", "relaxations with a learned potential, and not DFT, 2 runs (108 atoms): 17 to 26 s each on one shared H100.", "checks of the proposed structures with the learned potential PET-MAD and D3(BJ), 2 runs (108 atoms): 21 to 104 s each on 8 vCPUs (AMD EPYC, Intel Xeon).", "r²SCAN+rVV10 relaxation in our DFT code, with the learned potential PET-MAD choosing the steps, 7 runs (104 to 108 atoms): 147 to 418 s each on 16 vCPUs (AMD EPYC, Intel Xeon).", "r²SCAN+rVV10 single point in our DFT code, with a search for lower electronic states, 10 runs (104 to 108 atoms): 524 to 3,621 s each on 16 vCPUs (AMD EPYC, Intel Xeon, Intel Xeon 6975P-C).", "r²SCAN+rVV10 relaxation of a molecule in our DFT code, with the learned potential PET-MAD choosing the steps (4 atoms): 14 s on 8 vCPUs (AMD EPYC).", "r²SCAN+rVV10 single point of a molecule in our DFT code, with a search for lower electronic states (4 atoms): 14 s on 8 vCPUs (AMD EPYC).", "r²SCAN+rVV10 search for saddles and their ends in our DFT code, with the learned potential PET-MAD choosing the steps (108 atoms): 7,425 s on 16 vCPUs (Intel Xeon).", "search for the lowest product with the learned potential PET-MAD and D3(BJ) (108 atoms): 227 s on 16 vCPUs (Intel Xeon).", "rev-vdW-DF2 single point in our DFT code, with a search for lower electronic states, 2 runs (104 to 108 atoms): 488 to 1,248 s each on 16 vCPUs (AMD EPYC, Intel Xeon).", "RPBE single point in our DFT code, with a search for lower electronic states, 2 runs (104 to 108 atoms): 362 to 1,090 s each on 16 vCPUs (AMD EPYC, Intel Xeon).", "rev-vdW-DF2 single point of a molecule in our DFT code, with a search for lower electronic states (4 atoms): 19 s on 8 vCPUs (AMD EPYC).", "RPBE single point of a molecule in our DFT code, with a search for lower electronic states (4 atoms): 11 s on 8 vCPUs (AMD EPYC).", "rev-vdW-DF2 single points on 3 structures in our DFT code, with a search for lower electronic states (108 atoms): 1,327 s on 16 vCPUs (Intel Xeon).", "RPBE single points on 3 structures in our DFT code, with a search for lower electronic states (108 atoms): 1,359 s on 16 vCPUs (AMD EPYC).", "r²SCAN+rVV10 force constants by finite differences in our DFT code, 4 runs (104 to 108 atoms): 1,981 to 7,130 s each on 16 vCPUs (AMD EPYC, Intel Xeon, Intel Xeon 6975P-C).", "r²SCAN+rVV10 force constants by finite differences in our DFT code (4 atoms): 71 s on 8 vCPUs (AMD EPYC)."]}